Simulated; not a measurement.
{"formula": "K6MgBr8", "space_group": "Fm-3m", "property": "lattice thermal conductivity", "of": {"temperature_K": 600}, "method": {"name": "the phonons' Boltzmann equation with three-phonon, four-phonon and isotope scattering, and wave-like tunnelling between branches, on forces from r²SCAN+rVV10", "program": "The DFT code, phono3py 4.13 and FourPhonon 1.3, with our own scripts for the force constants", "known_error": "In our tests near 300 K, some in PBEsol, crystals that were too anharmonic for this method or had imaginary modes came out at 0.3 to 4 times the measured value."}, "notes": ["The crystal is taken as perfectly ordered, and any mixing of its elements on one kind of site, as in a solid solution, would usually lower the conductivity, and greatly if their masses differ widely.", "An element's sites are numbered in the order in which the structure lists them.", "Wavevectors q are in the reciprocal axes of the conventional cell.", "The remaining notes are on the crystal's structure and ground state.", "The gap of a halide in r²SCAN+rVV10 is typically 25 to 35% too narrow, by our tests."], "caution": "Some of these results are doubtful; see the notes after them.", "values": {"conductivity_W_per_m_K": null}, "structure": {"cell": {"a": 12.908}, "sites": [["K", "24d", 0, 0.25, 0.25], ["Mg", "4a", 0, 0, 0], ["Br", "8c", 0.25, 0.25, 0.25], ["Br", "24e", 0.2114, 0, 0]], "relaxed_in": "r²SCAN+rVV10", "starting_structure": "a calculated one, made by putting other elements into a structure from the Materials Project or the Crystallography Open Database and relaxing it with the learned potential PET-OMat"}, "ground_state": {"method": "r²SCAN+rVV10", "program": "dft", "energy_above_hull_meV_per_atom": 21, "magnetic_order": "none"}, "notes_on_the_results": {"notes": ["The conductivity isn't settled, since in displacements as large as thermal motion's at 600 K the cubic forces are 41.9% of the harmonic ones, and we trust force constants of the lattice at rest only up to 30%. The fitted force constants give no imaginary phonon.", "Its phonons' widths are on average 14.9% of their frequencies, where we trust this perturbation theory only up to 8%. Without four-phonon scattering, whose calculated rates are unsure once they are so high, the mean width would be 7.6%. The solution itself came to 0.58 W/(m K), as a mean over directions. That and the figures below may be far off, and count as no values. In our tests, crystals that were too anharmonic mostly came out at 0.4 to 0.9 times their measured conductivities, but CuI at 4 times. The force constants were fitted to the forces in 42 randomly displaced supercells, with Born charges found by perturbation theory with r²SCAN.", "The heat capacity is 1.15 MJ/(m³ K). In displacements as large as classical thermal motion's, the cubic forces are 42% of the harmonic ones. The strongest bonds set that figure, which says little of a loosely held atom. Over all the modes, most of which carry little heat, the phonons' widths are on average 14.9% of their frequencies, and would be 7.6% without four-phonon scattering. Four-phonon collisions make 22% of the scattering of those that carry the heat.", "Half of the heat is carried by phonons below 37 cm⁻¹, and nine tenths below 84, in a spectrum that reaches 232 and whose widest gap runs from 167 to 207. Half is carried by free paths of over 3.6 nm, in modes that hold 3.3% of the heat capacity. Half is carried by phonons that are faster than 1.5 km/s, and half by those that live longer than 2.3 ps. These medians follow whichever modes still carry the heat, so more scattering can raise them.", "By frequency, in steps of 20 cm⁻¹ from zero, the shares of the heat are 22, 33, 21, 13, 7 and 2%, with 3% above 120. By branch, counted from the lowest at each wavevector, the first 6 carry 20, 17, 19, 5, 5 and 2%, and the other 39 together 33%.", "These are the 8 modes with the largest shares of the heat on this mesh of 729 wavevectors, each with its number of equivalent wavevectors, its frequency, speed and lifetime, and their joint share: branch 3 at q = (1/9, 1/9, 1/9), ×8, 15 cm⁻¹, 2.9 km/s, 17 ps, 6.3%; branch 2 at q = (1/3, 1/9, 1/9), ×24, 17 cm⁻¹, 2.1 km/s, 5.6 ps, 2.3%; branch 1 at q = (2/9, 0, 0), ×6, 9 cm⁻¹, 1.5 km/s, 30 ps, 1.9%; branch 2 at q = (2/9, 0, 0), ×6, 9 cm⁻¹, 1.5 km/s, 30 ps, 1.9%; branch 3 at q = (1/3, 1/9, 1/9), ×24, 31 cm⁻¹, 3.0 km/s, 2.2 ps, 1.8%; branch 1 at q = (2/9, 2/9, 0), ×12, 12 cm⁻¹, 1.5 km/s, 16 ps, 1.8%; branch 1 at q = (1/3, 1/9, 1/9), ×24, 16 cm⁻¹, 1.8 km/s, 6.0 ps, 1.7%; branch 3 at q = (2/9, 2/9, 0), ×12, 25 cm⁻¹, 2.9 km/s, 3.8 ps, 1.6%. The modes nearest Γ also stand for the longer waves that the mesh misses, so their shares, and those of the lowest frequencies, depend on the mesh. The four-phonon rates are sampled at random, so the lifetime and share of a mode that is scattered mostly that way can be far off.", "It would be 22% higher without four-phonon scattering, the same with one isotope of each element, and the same by relaxation times, which treat every collision as resisting the flow. Tunnelling between modes gives 39% of it, or 0.23 W/(m K), which is left out of the shares of the heat above. Our own correction for the longest sound waves, which phono3py's mesh samples poorly, gives 5% of the conductivity. In grains of 100 nm, whose walls scatter every phonon, it is 0.55 W/(m K), or 95% as much. That includes 0.23 W/(m K) of tunnelling, which was calculated again with the walls' scattering added to the modes' widths. Of the heat in those grains, tunnelling aside, half is carried below 40 cm⁻¹ and nine tenths below 86, and the lowest three branches carry 53%. Tunnelling isn't calculated again for the mean values without four-phonon scattering and with one isotope of each element, but is held at 0.23 W/(m K).", "By the fitted force constants, the lowest optical mode at Γ is 45 cm⁻¹, with 59% of its kinetic energy on Br (59% on Br2) and 41% on K; and the lowest mode of the waves that double the cell, at X, is 26 cm⁻¹, with 63% of its kinetic energy on Br (43% on Br2 and 20% on Br1) and 37% on K. Under 40 cm⁻¹ the fit can be off by tens of cm⁻¹, and can hide a weak instability. A mode can be low because its atoms are heavy, so these shares needn't show which atom is held most loosely.", "At 600 K its phonons are strongly damped. Heat then also shifts their frequencies, which is left out, and can change the value by a third or more.", "A separate calculation of its harmonic spectrum, by frozen waves, found no imaginary mode at its own wavevectors."]}, "run_times": {"this_property": ["Drawing of randomly displaced supercells: 1 s on 4 vCPUs (AMD EPYC).", "r²SCAN+rVV10 single point, 42 runs: from 4 s (75 atoms, 1 k-point) to 40 s (60 atoms, 2×2×2 k-mesh) on 16 vCPUs, summing to 11 min.", "r²SCAN+rVV10 single point, 4 runs (45 atoms, 2 k-points): 24 s each on 4 vCPUs (Intel Xeon), summing to 96 s.", "r²SCAN DFPT permittivity and Born charges with their ground state (15 atoms, 16 k-points, further k-points of its own for the field's response): 10 s on 16 vCPUs (Intel Xeon).", "phono3py and FourPhonon, phonon Boltzmann transport with three-phonon scattering and randomly sampled four-phonon processes, after a fit of force constants to given forces (15 atoms, 729 three-phonon q-points): 1.9 min on 16 vCPUs (AMD EPYC).", "Together these used 3.7 vCPU-hours."]}}